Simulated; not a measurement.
{"formula": "VRhAu", "space_group": "Cmcm", "property": "Bader charges", "method": {"name": "r²SCAN, with Bader's analysis of the density", "program": "our DFT code", "known_error": "In our tests on over 100 crystals, our DFT code's and VASP's mean charges of an element differed by 0.01 e in the median, and by about 0.3 e at most, in perchlorates, where our DFT code's match a calculation with all the electrons."}, "notes": ["A Bader charge is not an oxidation state: in a salt it's usually smaller, and in an alloy it also counts how the atoms share the space.", "Our own script averages the atoms' charges, and gives any maximum of the density on a bond between two like atoms of a non-metal or metalloid to those atoms.", "Electrons between the atoms, as in an electride, count as an atom's unless the density has a maximum there.", "The values leave out spin–orbit coupling."], "structure": {"cell": {"a": 2.761, "b": 16.605, "c": 3.924}, "sites": [["V", "4c", 0, 0.0429, 0.25], ["Rh", "4c", 0, 0.4031, 0.25], ["Au", "4c", 0, 0.2017, 0.25]], "relaxed_in": "r²SCAN", "starting_structure": "a calculated one from the Alexandria database"}, "values": {"mean_charges_e": {"V": 0.99, "Rh": -0.71, "Au": -0.27}, "mean_basin_volumes_Å3": {"V": 9.6, "Rh": 16.9, "Au": 18.5}}, "ground_state": {"method": "r²SCAN", "program": "our DFT code", "energy_above_hull_meV_per_atom": 74, "magnetic_order": "none"}, "run_times": {"this_property": ["Our DFT code, r²SCAN single point with Bader charges (6 atoms, 1,188 k-points): 29 s on 4 vCPUs (AMD EPYC)."]}}